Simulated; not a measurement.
{"formula": "CaAg2Ge", "space_group": "Cmc2_1", "property": "orbital make-up of the electronic states", "method": {"name": "r²SCAN, with Löwdin's projections of the states", "program": "our DFT code", "known_error": "In our tests on 61 crystals, our DFT code and VASP agreed within 0.05 eV on a centre and 1 point on a share nine times in ten, but another choice of orbitals often changes a share by 10 to 60% of itself, and typically moves a centre by 0.1 eV, or by 0.3 for an early metal's d and 0.7 for a metal's p."}, "notes": ["Our DFT code projects the states on free atoms' orbitals, made orthogonal by Löwdin's method, and our own script averages over energy, so counts and shares are approximate.", "A shell's centre is the mean energy of the middle 80% of its filled states, over all its element's atoms, and its marks are the means around their 10% and 90% points. Its count includes its share of the bonds, so a formally empty shell has one too.", "Energies are from the Fermi level, and states are counted down to −12 eV, or −17 for Ge 4s and Ge 4p. A shell may have gaps between its marks, so its centre is a mean and needn't be a level. Weight in a distant band can pull a mark far out, and the centre too.", "Densities of states are of both spins, and are converged to about 5%, except beside narrow peaks and in dips. Those at the Fermi level are averaged over about 0.1 eV, so beside a steep edge they take in its tail.", "The rest of the states lies in shells that aren't named, such as most elements' outer s, or in no orbital, as between the atoms. Most metals' empty p shells aren't projected on, so their neighbours' counts and shares take in part of that weight.", "The empty d shell of Ca is projected on for the shares, and not for the counts.", "The d shell of Ca is wide enough to take in part of the neighbours' states, so its weight at the Fermi level can be too high."], "values": {"filled_shells": {"Ag 4d": {"electrons_per_atom": 9.8, "centre_eV": -5.14, "lower_mark_eV": -5.9, "upper_mark_eV": -4.1}, "Ge 4s": {"electrons_per_atom": 1.7, "centre_eV": -8.48, "lower_mark_eV": -9.5, "upper_mark_eV": -3.0}, "Ge 4p": {"electrons_per_atom": 3.8, "centre_eV": -2.43, "lower_mark_eV": -5.7, "upper_mark_eV": -0.5}}, "states_at_the_fermi_level_per_eV_per_atom": 0.34, "mean_states_per_eV_per_atom_in_ranges_from_the_fermi_level": {"−1.5 to 0 eV": 0.41, "−0.3 to 0 eV": 0.31, "0 to 0.3 eV": 0.28, "0 to 1.5 eV": 0.3}, "shares_at_the_fermi_level_percent": {"Ge 4p": 38, "Ca 3d": 23, "Ag 4d": 8, "Ge 4s": 1, "the rest": 30}, "states_at_the_fermi_level_per_eV_per_atom_of_its_element": {"Ca 3d": 0.31, "Ag 4d": 0.053, "Ge 4s": 0.017, "Ge 4p": 0.51}}, "structure": {"cell": {"a": 4.539, "b": 10.232, "c": 7.103}, "sites": [["Ca", "4a", 0, 0.0864, 0], ["Ag", "4a", 0, 0.2101, 0.4745], ["Ag", "4a", 0, 0.3916, 0.1687], ["Ge", "4a", 0, 0.3626, 0.7912]], "relaxed_in": "r²SCAN", "starting_structure": "a calculated one from the Alexandria database"}, "ground_state": {"method": "r²SCAN", "program": "our DFT code", "energy_above_hull_meV_per_atom": 86, "magnetic_order": "none"}, "notes_on_the_results": {"notes": ["Within 1.5 eV of the Fermi level the density of states, per eV and atom and averaged over about 0.1 eV, is highest (0.61) at −0.95 eV. It stays above half of that from −1.53 to −0.33 eV, which reaches beyond those 1.5 eV. Within 1.5 eV of the Fermi level it is lowest (0.25) at +1.05 eV."]}, "run_times": {"this_property": ["Our DFT code, r²SCAN single point with density of states, 2 runs (8 atoms, 405 k-points, 2,560-point k-mesh for the density of states): 25 to 98 s each on 16 vCPUs.", "Of these, the runs added for the analysis of the shells (methods run: r²SCAN) used 26 vCPU-minutes.", "Of these, the runs added for the analysis of the Fermi level (methods run: r²SCAN) used 6.7 vCPU-minutes.", "A calculation may also rest on runs that weren't added for it."]}}